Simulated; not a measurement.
{"formula": "Cs3RbK2Bi2", "space_group": "P3m1", "property": "effective masses", "method": {"name": "r²SCAN+rVV10 without spin–orbit coupling or phonons, as the bare bands' conductivity masses, averaged over each edge's carriers at 300 K", "program": "The DFT code and BoltzTraP2 26.3.1", "known_error": "In our tests on two lead chalcogenides, of whose gaps spin–orbit coupling takes much, masses without it were about four times the measured ones or more."}, "notes": ["A carrier's mass is the harmonic mean over directions.", "The distance to the next band is the least at one k-point, among the states within 0.1 eV of the edge.", "The remaining notes are on the crystal's structure and ground state.", "Without spin–orbit coupling, the gap in r²SCAN+rVV10 of a compound of Pb, Bi or Po can be far wider than the real one, as it is in PbTe and Bi₂Te₃.", "With spin–orbit coupling a gap in r²SCAN+rVV10 is usually too narrow, so it needn't be nearer the real one than the gap without."], "caution": "Some of these results are doubtful; see the notes after them.", "values": {"electron_mass_mₑ": 0.16, "electron_masses_by_direction_mₑ": {"in the ab plane": 0.17, "along c": 0.15}, "electron_density_of_states_mass_mₑ": 0.15, "effective_density_of_conduction_states_at_300_K_per_cm3": 1.5e+18, "conduction_bottom_at": "Γ", "distance_to_the_next_conduction_band_eV": 1.82, "hole_mass_mₑ": 2.2, "hole_masses_by_direction_mₑ": {"in the ab plane": 2.0, "along c": 2.5}, "hole_density_of_states_mass_mₑ": 4.7, "effective_density_of_valence_states_at_300_K_per_cm3": 2.5e+20, "valence_top_at": "M", "distance_to_the_next_valence_band_eV": 0.04}, "structure": {"cell": {"a": 6.277, "c": 11.902}, "sites": [["Cs", "1a", 0, 0, 0], ["Cs", "1a", 0, 0, 0.3307], ["Cs", "1b", "1/3", "2/3", 0.5007], ["Rb", "1b", "1/3", "2/3", 0.8326], ["K", "1c", "2/3", "1/3", 0.1581], ["K", "1c", "2/3", "1/3", 0.6725], ["Bi", "1a", 0, 0, 0.6694], ["Bi", "1b", "1/3", "2/3", 0.1616]], "relaxed_in": "r²SCAN+rVV10", "starting_structure": "a calculated one from the Open Quantum Materials Database"}, "ground_state": {"method": "r²SCAN+rVV10", "program": "dft", "energy_above_hull_meV_per_atom": 20, "magnetic_order": "none"}, "notes_on_the_results": {"notes": ["Spin–orbit coupling, which is left out, takes much of HSE06's gap, so the real masses may be far from these, and even several times lighter.", "Spin–orbit coupling may invert these bands, which would make these masses false.", "With spin–orbit coupling the valence top is at Γ, so the holes' masses may differ from these.", "The remaining notes are on the crystal's structure and ground state.", "Spin–orbit coupling takes the ground state's density of states at the Fermi level from 0.00 to 0.22 per eV per atom."]}, "run_times": {"this_property": ["r²SCAN+rVV10 single point with band energies, 2 runs (8 atoms, 75 k-points): 22 s (bands at 31 k-points) and 23 s (bands at 28 k-points) on 4 vCPUs (Intel Xeon).", "r²SCAN+rVV10 single point with band energies, 4 runs (8 atoms, 75 k-points): from 16 s (bands at 112 k-points) to 36 s (bands at 320 k-points) on 16 vCPUs (Intel Xeon), summing to 1.7 min.", "BoltzTraP2, band interpolation and Boltzmann transport (8 atoms, 6 bands, 298 irreducible k-points): 12 s on 4 vCPUs (AMD EPYC).", "Together these used 31 vCPU-minutes."]}}